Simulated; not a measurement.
{"formula": "VMnRu2", "space_group": "P4/mmm", "property": "plasma frequency and Fermi velocity", "method": {"name": "r²SCAN", "program": "The DFT code and BoltzTraP2 26.3.1", "known_error": "In our tests on 28 metals, its plasma frequencies missed the measured ones by 13% in the median and were mostly too high, most of all in the magnets Fe and FeSn, at 1.7 and 2.6 times the measured."}, "notes": ["BoltzTraP2 interpolated the bands from 1129 irreducible k-points. The sums over the Fermi surface are at 300 K, without spin–orbit coupling, averaged over magnetic domains. The plasma frequency is Drude's, unscreened. All electrons are taken to have one mean free path λ, which isn't calculated. Correlations that make electrons heavier are left out.", "These are the figures of the magnetic order that is given, and can change much with that order.", "The remaining notes are on the crystal's structure and ground state.", "A non-collinear magnetic order, of which none was calculated, may be lower.", "r²SCAN can give a metal moments that are too large, or that the real one lacks, and can choose the wrong order."], "caution": "The crystal's structure or ground state is in some doubt; see the notes after the results.", "structure": {"cell": {"a": 3.003, "c": 6.016}, "sites": [["V", "1a", 0, 0, 0], ["Mn", "1b", 0, 0, 0.5], ["Ru", "2h", 0.5, 0.5, 0.2376]], "relaxed_in": "r²SCAN", "starting_structure": "a calculated one from the Open Quantum Materials Database"}, "values": {"plasma_frequency_eV": 3.03, "rms_fermi_velocity_1e5_m_per_s": 2.84, "resistivity_times_mean_free_path_1e-16_ohm_m2": 17.5, "lowest_plasma_frequency_eV": 2.89, "highest_plasma_frequency_eV": 3.1, "resistivity_times_mean_free_path_along_best_axis_1e-16_ohm_m2": 16.6, "resistivity_times_mean_free_path_along_worst_axis_1e-16_ohm_m2": 19.6}, "ground_state": {"method": "r²SCAN", "program": "dft", "energy_above_hull_meV_per_atom": 0, "magnetic_order": "antiferromagnetic"}, "notes_on_the_results": {"notes": ["The plasma frequency is 3.10 eV in the ab plane and 2.89 along c, with a root mean square of 3.03. On their own k-mesh, these sums have 0.59 states per eV and atom at the Fermi level.", "The resistivity times λ is 16.6 × 10⁻¹⁶ Ω m² in the ab plane and 19.6 along c, with a harmonic mean of 17.5.", "The remaining notes are on the crystal's structure and ground state.", "In its magnetic order, a distortion shifts atoms by up to 0.01 Å, which is averaged out in the structure that is given."]}, "run_times": {"this_property": ["r²SCAN single point with band energies, 10 runs (16 atoms, 1,024 k-points, spin-polarised): from 71 s (bands at 168 k-points) to 3.0 min (bands at 320 k-points) on 16 vCPUs (Intel Xeon), summing to 18 min.", "BoltzTraP2, band interpolation and Boltzmann transport, 4 runs (16 atoms, 18 bands): from 4 s (168 irreducible k-points) to 17 s (1,129 irreducible k-points) on 4 vCPUs, summing to 33 s.", "Together these used 4.7 vCPU-hours."]}}